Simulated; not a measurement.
{"formula": "Zn2SnSiAs4", "space_group": "I-4", "property": "core-level binding energy in X-ray photoemission", "of": {"line": "Zn 2p3/2"}, "method": {"name": "HSE06 without the valence electrons' spin–orbit coupling, with a core electron taken out of one atom in a supercell of 64 atoms, and the valence electrons relaxed (ΔSCF)", "program": "dft", "known_error": "In our tests without moments, this calculation in HSE06 put 15 measured lines of elements past Ti too low by 0.4 to 2.8 eV, so only differences between one element's crystals should be set against measurements."}, "notes": ["The hole leaves the supercell charged. The DFT code adds 0.15 eV for its periodic images, with the electrons' permittivity of 12.1 to 12.2 that it gives in r²SCAN.", "Counted from the valence band's top, an energy tells as much of that top as of the atom's charge, and a spectrum that is counted from the Fermi level would lie higher.", "The sites of Zn are numbered as the structure lists them, and a value without a site is the mean over its atoms.", "The energies are the calculation's own, with no measured line to set their scale. In the supercell, the DFT code's search for a lower state of the electrons was off. Satellites, vibrations and surfaces are left out."], "values": {"binding_energy_from_the_valence_band_top_eV": 1018.5, "binding_energy_from_the_valence_band_top_by_site_eV": {"Zn1": 1018.47, "Zn2": 1018.54}, "counted_from": "the valence band's top"}, "structure": {"cell": {"a": 5.733, "c": 11.356}, "sites": [["Zn", "2a", 0, 0, 0], ["Zn", "2c", 0, 0.5, 0.25], ["Sn", "2b", 0, 0, 0.5], ["Si", "2d", 0, 0.5, 0.75], ["As", "8g", 0.2297, 0.2454, 0.8672]], "relaxed_in": "r²SCAN", "starting_structure": "a calculated one from the Open Quantum Materials Database"}, "ground_state": {"method": "r²SCAN", "program": "dft", "energy_above_hull_meV_per_atom": 7, "magnetic_order": "none"}, "notes_on_the_results": {"notes": ["The same calculation in plain r²SCAN gives a mean of 1024.03 eV. Part of that difference is the core's own, and alike in all of the element's crystals.", "The remaining notes are on the crystal's structure and ground state.", "At its size, the gap in r²SCAN is typically 20 to 40% too narrow, by our tests, and can be under half the real one."]}, "run_times": {"this_property": ["HSE06 single point (8 atoms, 72 k-points): 42 s on 16 vCPUs (AMD EPYC).", "r²SCAN DFPT permittivity and Born charges with their ground state (8 atoms, 200 k-points, further k-points of its own for the field's response): 54 s on 16 vCPUs (AMD EPYC).", "pydefect, image-charge correction: 1 s on 4 vCPUs (Intel Xeon).", "HSE06 ΔSCF core-level binding energy from a ground state and a spin-polarised core-hole run, 2 runs (64 atoms, 9 k-points): 29 to 31 min each on 32 vCPUs (Intel Xeon).", "r²SCAN single point (8 atoms, 72 k-points): 11 s on 4 vCPUs (AMD EPYC).", "r²SCAN ΔSCF core-level binding energy from a ground state and a spin-polarised core-hole run, 2 runs (64 atoms, 9 k-points): 99 s to 1.9 min each on 16 vCPUs (AMD EPYC).", "Together these used 34 vCPU-hours."]}}